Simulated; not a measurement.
{"formula": "LaCo6Ga6", "space_group": "Immm", "property": "plasma frequency and Fermi velocity", "method": {"name": "r²SCAN", "program": "The DFT code and BoltzTraP2 26.3.1", "known_error": "In our tests on 28 metals, its plasma frequencies missed the measured ones by 13% in the median and were mostly too high, most of all in the magnets Fe and FeSn, at 1.7 and 2.6 times the measured."}, "notes": ["BoltzTraP2 interpolated the bands from 463 irreducible k-points. The sums over the Fermi surface are at 300 K, without spin–orbit coupling. The plasma frequency is Drude's, unscreened. All electrons are taken to have one mean free path λ, which isn't calculated. Correlations that make electrons heavier are left out.", "These are the figures of the magnetic order that is given, and can change much with that order.", "The remaining notes are on the crystal's structure and ground state.", "r²SCAN puts the magnetic metals Cr, Fe and Co too low in energy beside many of their compounds, so one that has been made can seem unstable, most of all where that element is among its competing phases.", "r²SCAN can give a metal moments that are too large, or that the real one lacks, and can choose the wrong order."], "values": {"plasma_frequency_eV": 3.62, "rms_fermi_velocity_1e5_m_per_s": 4.12, "resistivity_times_mean_free_path_1e-16_ohm_m2": 17.8, "lowest_plasma_frequency_eV": 2.91, "highest_plasma_frequency_eV": 4.3, "resistivity_times_mean_free_path_along_best_axis_1e-16_ohm_m2": 12.5, "resistivity_times_mean_free_path_along_worst_axis_1e-16_ohm_m2": 25.5, "spin_polarisation_of_current_percent": 17}, "structure": {"cell": {"a": 4.977, "b": 8.683, "c": 8.653}, "sites": [["La", "2a", 0, 0, 0], ["Co", "4j", 0.5, 0, 0.2421], ["Co", "8k", 0.25, 0.25, 0.25], ["Ga", "4g", 0, 0.3513, 0], ["Ga", "4h", 0, 0.2923, 0.5], ["Ga", "4i", 0, 0, 0.3468]], "relaxed_in": "r²SCAN", "starting_structure": "a guess, made by putting other elements into another crystal's structure, and relaxing or resizing it with learned potentials"}, "ground_state": {"method": "r²SCAN", "program": "dft", "energy_above_hull_meV_per_atom": 34, "magnetic_order": "ferromagnetic"}, "notes_on_the_results": {"notes": ["The plasma frequency is 4.30 eV along c, 3.52 along a and 2.91 along b, with a root mean square of 3.62.", "The resistivity times λ is 12.5 × 10⁻¹⁶ Ω m² along c, 20.2 along a and 25.5 along b, with a harmonic mean of 17.8.", "The mean plasma frequency is 2.77 eV for the majority spin and 2.33 eV for the minority spin, which add in squares. In these sums the two spins have 0.14 and 0.28 states per eV and atom, with root-mean-square velocities of 5.46 and 3.24 × 10⁵ m/s. With one relaxation time, the current's spin polarisation is 17%, in favour of the majority spin."]}, "run_times": {"this_property": ["r²SCAN single point with band energies, 5 runs (13 atoms, 500 k-points, spin-polarised): from 19 s (bands at 200 k-points) to 1.8 min (bands at 463 k-points) on 16 vCPUs, summing to 5.4 min.", "BoltzTraP2, band interpolation and Boltzmann transport, 3 runs (13 atoms): from 7 s (13 bands, 72 irreducible k-points) to 11 s (13 bands, 463 irreducible k-points) on 4 vCPUs (AMD EPYC), summing to 25 s.", "Together these used 88 vCPU-minutes."]}}